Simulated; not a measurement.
{"formula": "CaPt2O4", "space_group": "P4_2/mmc", "property": "Bader charges", "method": {"name": "r²SCAN, with Bader's analysis of the density", "program": "our DFT code", "known_error": "In our tests on over 100 crystals, our DFT code's and VASP's mean charges of an element differed by 0.01 e in the median, and by about 0.3 e at most, in perchlorates, where our DFT code's match a calculation with all the electrons."}, "notes": ["A Bader charge is not an oxidation state: in a salt it's usually smaller, and in an alloy it also counts how the atoms share the space.", "Our own script averages the atoms' charges, and gives any maximum of the density on a bond between two like atoms of a non-metal or metalloid to those atoms.", "Electrons between the atoms, as in an electride, count as an atom's unless the density has a maximum there.", "The values leave out spin–orbit coupling.", "The remaining notes are on the crystal's structure and ground state.", "Without a U, r²SCAN can turn an insulating oxide or halide with moments into a metal.", "r²SCAN can give a metal moments that are too large, or that the real one lacks, and can choose the wrong order."], "caution": "The crystal's structure or ground state is in some doubt; see the notes after the results.", "values": {"mean_charges_e": {"Ca": 1.61, "Pt": 1.1, "O": -0.95}, "mean_basin_volumes_Å3": {"Ca": 11.1, "Pt": 15.0, "O": 12.6}}, "structure": {"cell": {"a": 5.708, "c": 5.669}, "sites": [["Ca", "2c", 0, 0.5, 0], ["Pt", "4j", 0.2414, 0, 0], ["O", "8n", 0.2426, 0.2426, 0.25]], "relaxed_in": "r²SCAN", "starting_structure": "a calculated one from the Materials Project"}, "ground_state": {"method": "r²SCAN", "program": "our DFT code", "energy_above_hull_meV_per_atom": 119, "magnetic_order": "ferromagnetic", "kind_of_order_is_decided_in_this_method": false}, "notes_on_the_results": {"notes": ["The remaining notes are on the crystal's structure and ground state.", "The magnetic order is undecided, since the lowest states are too close to rank with confidence.", "The moments vanish in a run with spin–orbit coupling, so the magnetic order that is given may exist only without it."]}, "run_times": {"this_property": ["Our DFT code, r²SCAN single point with Bader charges (14 atoms, 432 k-points, spin-polarised): 27 s on 16 vCPUs (AMD EPYC)."]}}